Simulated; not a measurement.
{"fragment": "cyclo[CH(Si)CHCHCHCH]", "formula": "SiC5H5", "face": "TaSi₂(10-12)", "about": "Part of a network of reactions for the thermal atomic layer deposition of TaSi2 on itself. The slab was cut from the crystal at rev-vdW-DF2's lattice (a = 4.800, c = 6.586 Å), and is 7.6 Å thick, with its lowest 52% of atoms held and Si outermost. In rev-vdW-DF2 it had the lowest surface energy of 24 endings of 6 low-index faces that aren't polar, each in its smallest cell, at chemical potentials midway between those of the film's equilibria with its two neighbouring solids. In rev-vdW-DF2's tests of this slab with Cl, CO and an adatom, a finer k-mesh than the energies' moved an energy of adsorption by up to 0.009 eV (0.6%), a wider cell (where the site was the same) by 0.01 eV (0.7%), and more held layers by 0.06 eV (3.8%), where the percentages are of those energies' mean size.", "method": "Plane-wave PAW DFT. rev-vdW-DF2 made the structures and vibrations, from starts that learned potentials proposed, and r²SCAN+rVV10, optB88-vdW and RPBE are single points on those structures. optB88-vdW is close kin to rev-vdW-DF2, so their agreement shows little, and RPBE has no dispersion, so it binds large fragments too weakly. A star marks what is adsorbed. Each fragment is alone in its cell on a clean face, where a film that grows is crowded and rough. Energies are electronic, with no zero-point energy unless they say so. The slab is Ta27Si60, with its lowest 45 atoms held, in a cell of 1.53 nm² by 25 Å, with a dipole correction. Its k-mesh is 2×2 shifted for structures and 3×3 shifted for energies, which are extrapolated from a Gaussian smearing of 0.2 eV. Each energy had a search for lower electronic states. rev-vdW-DF2's also tested for a magnet, and the other methods have spin only where it found one. Free molecules and solids were relaxed in rev-vdW-DF2 too, in cells and meshes of their own, and each method has one cutoff for them and the slab. Atoms count as bonded within 1.22 times the sum of their covalent radii plus 0.1 Å, and hollows of different stacking aren't told apart. Wavenumbers are with the slab held still, so by the reduced mass the stretch of a bond to one of its atoms is too low, by up to about half where that atom is much the lighter.", "search": "The learned potential PET-MAD relaxed 112 starts, which were made by docking it at random sites. It then tried 96 changes to the lowest. Another learned potential relaxed 144 more starts. DFT relaxed 4 of the proposed structures.", "known_errors": ["Against 9 binding energies of H, O and small molecules on Ru, Rh and Ir, derived from measurements, the mean absolute error was 0.33 eV (29% of the mean size) in rev-vdW-DF2, 0.49 (43%) in r²SCAN+rVV10, 0.33 (29%) in optB88-vdW and 0.29 (25%) in RPBE. In rev-vdW-DF2, all of them were too strong. RPBE's error is mostly that of NH₃ and two alkanes, which it binds too weakly or not at all. In rev-vdW-DF2, 7 differences between them of over 0.2 eV (0.61 on average) were 25% off, and 100% had the right sign. So rev-vdW-DF2 missed our pass mark (0.2 eV and 25%, with differences under 50% off and 85% right in sign). Trends between faces are barely tested. No measured case had a halogen, a precursor or a large ligand, or was on Mo or a compound.", "A random 75 early fragments were searched again, about three times as hard and from another seed. In rev-vdW-DF2 that found a state over 0.1 eV lower (3% of a mean formation energy) in 6 of them, by at most 0.8 eV. The larger ones among them had had about 50 to 65 starts on PET-MAD, where later ones have 112."], "first_starts_that_became_something_else_on_PET-MAD": {"[CH]1[CH][CH]2[Si][CH]2[CH]1*": 15, "[CH]1[CH][CH]2[CH]3[CH]1[Si]23*": 6, "[CH]1[CH]2[CH]3[CH]4[CH]1[Si]234*": 4, "(Cp)* + Si*": 4, "others": 5}, "formation_energy_eV": {"reaction": "SiH4(g) + 5 CH4(g) → cyclo[CH(Si)CHCHCHCH]* + 9.5 H2(g)", "rev-vdW-DF2": 4.5, "r²SCAN+rVV10": 5.26, "optB88-vdW": 4.68, "RPBE": 6.27, "range": "1.77 eV, 34% of their mean size (0.76 eV without RPBE)", "signs": "agree"}, "in_rev-vdW-DF2": {"bonded": "Si to 3 Si and 2 Ta; C to 1 Si (×2)", "bonds_to_the_slab_Å": {"Si1–Si(s)": [2.44, 2.49, 2.89], "Si1–Ta(s)": [2.64, 2.67], "C4–Si(s)": [2.03], "C10–Si(s)": [2.05]}, "own_bonds_Å": {"Si1–C2": 1.93, "C2–C4": 1.56, "C4–C6": 1.48, "C6–C8": 1.36, "C2–C10": 1.56, "C8–C10": 1.48}, "bader_charge_e": -1.09, "bader_charges_e": {"Si1": 0.38, "C2": -0.59, "C4": -0.48, "C6": -0.05, "C8": -0.06, "C10": -0.47}, "work_function_eV": {"clean": 4.94, "with_it": 4.48}, "d_band_centre_of_the_bonded_atoms_when_clean_eV": 0.59, "largest_move_of_a_slab_atom_Å": 0.4, "wavenumbers_cm-1": "117 135 204 218 237 266 302 342 451 577 658 730 754 765 848 889 906 960 993 1007 1010 1065 1088 1145 1218 1231 1323 1505 2927 2955 2970 3077 3102", "poses_and_their_eV_above_it_on_the_structures_mesh": [["Si to 3 Si and 2 Ta; C to 1 Si (×2)", 0.0], ["Si to 3 Si and 2 Ta; C to 1 Si (×2)", 0.15], ["Si to 2 Si and 2 Ta; C to 1 Si (×2)", 0.36]], "structure_Å": "Si1 0.00 0.00 0.38; C2 -1.11 -0.57 1.85; H3 -0.60 -0.43 2.82; C4 -1.43 -2.08 1.63; H5 -0.77 -2.75 2.20; C6 -2.86 -2.20 1.98; H7 -3.38 -3.16 2.05; C8 -3.44 -0.99 2.16; H9 -4.50 -0.83 2.41; C10 -2.51 0.13 1.90; H11 -2.55 0.96 2.62; Ta(s) -1.66 -0.37 -1.67; Ta(s) 1.36 -1.58 -1.23; Si(s) -0.89 2.05 -0.58; Si(s) 2.19 0.91 -0.39; Si(s) -1.03 -2.62 -0.28; Si(s) -3.19 0.97 0.16"}, "run_times": ["a search for a fragment's poses with the learned potential PET-MAD (98 atoms): 730 s on 16 vCPUs (Intel Xeon).", "relaxations with a learned potential, and not DFT (98 atoms): 13 s on one shared H100.", "rev-vdW-DF2 relaxation of a slab, 5 runs (87 to 98 atoms): 36 to 1,476 s each on 16 vCPUs (AMD EPYC, Intel Xeon).", "rev-vdW-DF2 single point on a slab, with a search for lower electronic states, 3 runs (87 to 98 atoms): 24 to 328 s each on 16 vCPUs (AMD EPYC).", "r²SCAN+rVV10 single point on a slab, with a search for lower electronic states, 2 runs (87 to 98 atoms): 135 to 218 s each on 16 vCPUs (AMD EPYC).", "optB88-vdW single point on a slab, with a search for lower electronic states, 2 runs (87 to 98 atoms): 43 to 84 s each on 16 vCPUs (AMD EPYC).", "RPBE single point on a slab, with a search for lower electronic states, 2 runs (87 to 98 atoms): 48 to 79 s each on 16 vCPUs (AMD EPYC).", "rev-vdW-DF2 force constants of an adsorbate by finite differences in the DFT code, 2 runs (98 atoms): 685 to 2,213 s each on 16 vCPUs (AMD EPYC, Intel Xeon)."]}